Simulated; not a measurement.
{"formula": "Ti4MoCo3", "space_group": "P4/mmm", "property": "orbital make-up of the electronic states", "method": {"name": "r²SCAN, with Löwdin's projections of the states", "program": "our DFT code", "known_error": "In our tests on 61 crystals, our DFT code and VASP agreed within 0.05 eV on a centre and 1 point on a share nine times in ten, but another choice of orbitals often changes a share by 10 to 60% of itself, and typically moves a centre by 0.1 eV, or by 0.3 for an early metal's d and 0.7 for a metal's p."}, "notes": ["Our DFT code projects the states on free atoms' orbitals, made orthogonal by Löwdin's method, and our own script averages over energy, so counts and shares are approximate.", "A shell's centre is the mean energy of the middle 80% of its filled states, over all its element's atoms, and its marks are the means around their 10% and 90% points. Its count includes its share of the bonds, so a formally empty shell has one too.", "Energies are from the Fermi level, and states are counted down to −12 eV, or −17 for Ti 3d and Mo 4d. A shell may have gaps between its marks, so its centre is a mean and needn't be a level. Weight in a distant band can pull a mark far out, and the centre too.", "Densities of states are of both spins, and are converged to about 5%, except beside narrow peaks and in dips. Those at the Fermi level are averaged over about 0.1 eV, so beside a steep edge they take in its tail.", "The rest of the states lies in shells that aren't named, such as most elements' outer s, or in no orbital, as between the atoms. Most metals' empty p shells aren't projected on, so their neighbours' counts and shares take in part of that weight.", "The remaining notes are on the crystal's structure and ground state.", "r²SCAN puts the magnetic metals Cr, Fe and Co too low in energy beside many of their compounds, so one that has been made can seem unstable, most of all where that element is among its competing phases.", "r²SCAN can give a metal moments that are too large, or that the real one lacks, and can choose the wrong order."], "caution": "The crystal's structure or ground state is in some doubt; see the notes after the results.", "values": {"filled_shells": {"Ti 3d": {"electrons_per_atom": 2.9, "centre_eV": -2.1, "lower_mark_eV": -3.9, "upper_mark_eV": -0.5}, "Mo 4d": {"electrons_per_atom": 5.5, "centre_eV": -1.96, "lower_mark_eV": -3.6, "upper_mark_eV": -0.5}, "Co 3d": {"electrons_per_atom": 7.8, "centre_eV": -2.5, "lower_mark_eV": -3.8, "upper_mark_eV": -1.3}}, "states_at_the_fermi_level_per_eV_per_atom": 0.66, "mean_states_per_eV_per_atom_in_ranges_from_the_fermi_level": {"−1.5 to 0 eV": 0.94, "−0.3 to 0 eV": 0.62, "0 to 0.3 eV": 0.75, "0 to 1.5 eV": 1.12}, "shares_at_the_fermi_level_percent": {"Ti 3d": 51, "Mo 4d": 19, "Co 3d": 12, "the rest": 18}, "states_at_the_fermi_level_per_eV_per_atom_of_its_element": {"Ti 3d": 0.67, "Mo 4d": 1.02, "Co 3d": 0.21}}, "structure": {"cell": {"a": 3.033, "c": 12.147}, "sites": [["Ti", "2g", 0, 0, 0.1316], ["Ti", "2g", 0, 0, 0.3777], ["Mo", "1c", 0.5, 0.5, 0], ["Co", "1d", 0.5, 0.5, 0.5], ["Co", "2h", 0.5, 0.5, 0.2586]], "relaxed_in": "r²SCAN", "starting_structure": "a calculated one from the Alexandria database"}, "ground_state": {"method": "r²SCAN", "program": "our DFT code", "energy_above_hull_meV_per_atom": 30, "magnetic_order": "ferromagnetic", "kind_of_order_is_decided_in_this_method": false}, "notes_on_the_results": {"notes": ["Within 1.5 eV of the Fermi level the density of states, per eV and atom and averaged over about 0.1 eV, is highest (1.99) at +1.25 eV. Within 1.5 eV of the Fermi level it is lowest (0.61) at −0.10 eV.", "The remaining notes are on the crystal's structure and ground state.", "The magnetic order is undecided, since the lowest states are too close to rank with confidence."]}, "run_times": {"this_property": ["Our DFT code, r²SCAN single point with density of states (8 atoms, 432 k-points, 2,904-point k-mesh for the density of states, spin-polarised): 38 s on 16 vCPUs (AMD EPYC)."]}}